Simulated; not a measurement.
{"formula": "VW8Mo4", "space_group": "R-3m", "property": "optical response and colour of a metal", "method": {"name": "r²SCAN", "program": "dft", "known_error": "In our tests on 21 metals, its reflectance near 633 nm missed the measured one by 4 percentage points in the median, but by 19 to 28 in copper, TiN and AuAl₂, and in an earlier test by 38 in VN."}, "notes": ["The spectrum is that of independent particles, without local fields or spin–orbit coupling. The free electrons' damping isn't calculated, but taken as 0.1 eV. The transitions between bands are smeared by 0.1 eV, and their lifetimes, which would smooth peaks and dips, are left out.", "A reflectance is a flat surface's at normal incidence, and the colour is that of its mirror reflection in daylight. They and ε are means over polarisations. The film is free-standing and has that mean ε, and the sunlight is AM1.5G. The sphere is far smaller than the wavelength, and a value for a range is a mean over photon energy.", "The lowest plasmon is taken as the first energy at which ε₁ rises through zero with an ε₂ under 2, or under 5 if that zero is sharp. The strongest peak of energy loss can lie far higher. Over 8 eV ε₁ often grazes zero, so the plasmon can be many eV wide, and another zero could have counted. Its energy hasn't been tested against measurement."], "values": {"unscreened_plasma_energy_of_free_electrons_eV": 6.37, "least_unscreened_plasma_energy_over_polarisations_eV": 6.12, "polarisation_of_plasmon_and_onset": "none, as they are those of the mean ε", "lowest_plasmon_eV": 15.75, "interband_onset_eV": null, "reflectance_percent": {"450 nm": 54, "550 nm": 56, "633 nm": 58, "650 nm": 59}, "permittivity_at_633_nm": {"ε1": 0.05, "ε2": 27}, "interband_ε2": {"0.5 eV": 38, "0.75 eV": 29, "1 eV": 28, "1.25 eV": 29, "1.5 eV": 30, "2 eV": 26, "3 eV": 23, "5 eV": 24}, "colour_CIELAB": {"L*": 80, "a*": 2, "b*": 2, "C*": 3}, "sunlight_absorbed_by_an_opaque_piece_percent": 37, "daylight_through_a_10_nm_film_percent": 18, "width_of_hyperbolic_range_eV": 0.0, "absorption_of_a_small_sphere_in_water_um2_per_um3": {"400 to 700 nm": 10, "700 to 1350 nm": 4.4}, "mean_interband_ε2_from_800_to_2500_nm": 29}, "structure": {"cell": {"a": 4.455, "c": 35.44}, "sites": [["V", "3a", 0, 0, 0], ["W", "6c", 0, 0, 0.0761], ["W", "6c", 0, 0, 0.2311], ["W", "6c", 0, 0, 0.3083], ["W", "6c", 0, 0, 0.4612], ["Mo", "6c", 0, 0, 0.1537], ["Mo", "6c", 0, 0, 0.3838]], "relaxed_in": "r²SCAN", "starting_structure": "a calculated one from the Alexandria database"}, "ground_state": {"method": "r²SCAN", "program": "dft", "energy_above_hull_meV_per_atom": 10, "magnetic_order": "none"}, "notes_on_the_results": {"notes": ["The free electrons' plasma energy is 6.37 eV (6.5 across c and 6.1 along c). The mean ε₁ first rises through zero at 1.95 eV, but with an ε₂ of 27 that is too damped to count as a plasmon. The lowest zero that is sharp, or has little loss, is the plasmon at 15.75 eV.", "Up to 8 eV, the mean ε₂ of the transitions between bands has a local peak of 25 at 5.2 eV. It is already over 1 at 0.3 eV, the lowest energy that is looked at, so no onset is given. A clear window, in which it stays under 1 just above the plasmon, is looked for only where the plasmon lies under 5 eV.", "At 633 nm, by axis, ε is −0.21 + 27i across c and 0.59 + 28i along c.", "The absorption of a small sphere of it in water has no strong, clear peak between 0.5 and 5 eV, but rises to 22 μm² per μm³ by 5 eV. The sphere's plasmon needs ε₁ near −3.5 and a small ε₂.", "From 1.84 eV to 1.99 eV, ε₁ is negative for one polarisation and positive for another, and that is the widest of several such stretches. But to count as hyperbolic it has to be larger in size than ε₂ in both, and no such range is 0.05 eV wide. Within that stretch it comes nearest at 1.91 eV, where ε is −0.45 + 28i across c and 0.44 + 28i along c."]}, "run_times": {"this_property": ["r²SCAN single point with independent-particle optics (13 atoms, 392 k-points, 219 bands, k·p interpolation between the k-points): 3.7 min on 4 vCPUs (AMD EPYC)."]}}